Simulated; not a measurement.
{"formula": "MnSO4·5H2O", "space_group": "P-1", "property": "electric field gradients and quadrupole couplings", "method": {"name": "r²SCAN+U+rVV10 (U = 1.7 eV on Mn)", "program": "dft", "known_error": "In our tests on 74 crystals, none a known magnet or with a U, 83 quadrupole couplings lay typically 10% from the measured ones, but small ones can be far off, and in four salts with nearly degenerate d orbitals Fe's Mössbauer splittings were mostly 1.6 to 3 times too large."}, "notes": ["The gradients are for atoms at rest. Vzz is the tensor's principal value of largest size. A coupling is the size of eQVzz/h, for the isotope's tabulated quadrupole moment Q (Stone, IAEA, INDC(NDS)-0833, 2021). A site's number counts its element's sites in the structure's order.", "The gradients are those of the magnetic state, whose order, uneven filling of the orbitals or slight distortion can give a site a gradient or an asymmetry that the structure's symmetry forbids. Where it makes a site's atoms differ, the largest is given. An NQR line leaves out the hyperfine field of that order, which would split it.", "Our tests had no ²H. Where water or a CH₃, NH₃ or NH₄ group turns, a measured coupling is an average, and can be far smaller.", "The remaining notes are on the crystal's structure and ground state.", "In our tests on oxides of divalent Mn or Ni, the gap in r²SCAN with a U was mostly too narrow, by up to 1.8 eV.", "r²SCAN+U+rVV10 can choose the wrong magnetic order, or give one to a crystal that really has none."], "caution": "Some of these results are doubtful; see the notes after them.", "values": {"sites": {"Mn1": {"Vzz_1e21_V_per_m2": 3.02, "asymmetry": 0.71, "Vzz_axis": "at 83° to its shortest bond (to O)", "isotope": "55Mn", "quadrupole_coupling_size_MHz": 24.1, "highest_NQR_line_MHz": 6.68}, "Mn2": {"Vzz_1e21_V_per_m2": 4.08, "asymmetry": 0.54, "Vzz_axis": "at 88° to its shortest bond (to O)", "isotope": "55Mn", "quadrupole_coupling_size_MHz": 32.5, "highest_NQR_line_MHz": 9.28}, "H1": {"Vzz_1e21_V_per_m2": 3.33, "asymmetry": 0.15, "isotope": "2H", "quadrupole_coupling_size_MHz": 0.23, "highest_NQR_line_MHz": 0.182}, "H2": {"Vzz_1e21_V_per_m2": 4.03, "asymmetry": 0.1, "isotope": "2H", "quadrupole_coupling_size_MHz": 0.278, "highest_NQR_line_MHz": 0.216}, "H3": {"Vzz_1e21_V_per_m2": 3.5, "asymmetry": 0.15, "isotope": "2H", "quadrupole_coupling_size_MHz": 0.242, "highest_NQR_line_MHz": 0.191}, "H4": {"Vzz_1e21_V_per_m2": 3.34, "asymmetry": 0.14, "isotope": "2H", "quadrupole_coupling_size_MHz": 0.231, "highest_NQR_line_MHz": 0.181}, "H5": {"Vzz_1e21_V_per_m2": 3.82, "asymmetry": 0.1, "isotope": "2H", "quadrupole_coupling_size_MHz": 0.264, "highest_NQR_line_MHz": 0.205}, "H6": {"Vzz_1e21_V_per_m2": 3.67, "asymmetry": 0.12, "isotope": "2H", "quadrupole_coupling_size_MHz": 0.254, "highest_NQR_line_MHz": 0.198}, "H7": {"Vzz_1e21_V_per_m2": 3.67, "asymmetry": 0.12, "isotope": "2H", "quadrupole_coupling_size_MHz": 0.254, "highest_NQR_line_MHz": 0.198}, "H8": {"Vzz_1e21_V_per_m2": 3.18, "asymmetry": 0.13, "isotope": "2H", "quadrupole_coupling_size_MHz": 0.22, "highest_NQR_line_MHz": 0.172}, "H9": {"Vzz_1e21_V_per_m2": 3.49, "asymmetry": 0.14, "isotope": "2H", "quadrupole_coupling_size_MHz": 0.241, "highest_NQR_line_MHz": 0.189}, "H10": {"Vzz_1e21_V_per_m2": 3.42, "asymmetry": 0.14, "isotope": "2H", "quadrupole_coupling_size_MHz": 0.236, "highest_NQR_line_MHz": 0.185}, "S": {"Vzz_1e21_V_per_m2": 0.67, "asymmetry": 0.91, "isotope": "33S", "quadrupole_coupling_size_MHz": 1.12, "highest_NQR_line_MHz": 0.633}, "O1": {"Vzz_1e21_V_per_m2": -14.3, "asymmetry": 0.65, "isotope": "17O", "quadrupole_coupling_size_MHz": 8.88, "highest_NQR_line_MHz": 2.49}, "O2": {"Vzz_1e21_V_per_m2": -13.5, "asymmetry": 0.74, "isotope": "17O", "quadrupole_coupling_size_MHz": 8.36, "highest_NQR_line_MHz": 2.31}, "O3": {"Vzz_1e21_V_per_m2": 13.7, "asymmetry": 0.13, "isotope": "17O", "quadrupole_coupling_size_MHz": 8.5, "highest_NQR_line_MHz": 2.54}, "O4": {"Vzz_1e21_V_per_m2": -13.7, "asymmetry": 0.75, "isotope": "17O", "quadrupole_coupling_size_MHz": 8.5, "highest_NQR_line_MHz": 2.34}, "O5": {"Vzz_1e21_V_per_m2": 13.8, "asymmetry": 0.1, "isotope": "17O", "quadrupole_coupling_size_MHz": 8.54, "highest_NQR_line_MHz": 2.56}, "O6": {"Vzz_1e21_V_per_m2": -14.5, "asymmetry": 0.68, "isotope": "17O", "quadrupole_coupling_size_MHz": 8.95, "highest_NQR_line_MHz": 2.5}, "O7": {"Vzz_1e21_V_per_m2": -13.6, "asymmetry": 0.81, "isotope": "17O", "quadrupole_coupling_size_MHz": 8.39, "highest_NQR_line_MHz": 2.29}, "O8": {"Vzz_1e21_V_per_m2": 13.5, "asymmetry": 0.14, "isotope": "17O", "quadrupole_coupling_size_MHz": 8.34, "highest_NQR_line_MHz": 2.49}, "O9": {"Vzz_1e21_V_per_m2": 13.5, "asymmetry": 0.09, "isotope": "17O", "quadrupole_coupling_size_MHz": 8.35, "highest_NQR_line_MHz": 2.5}}}, "structure": {"cell": {"a": 6.11, "b": 6.227, "c": 10.504, "alpha": 75.79, "beta": 82.08, "gamma": 70.4}, "sites": [["Mn", "1a", 0, 0, 0], ["Mn", "1g", 0, 0.5, 0.5], ["H", "2i", 0.0956, 0.33, 0.1046], ["H", "2i", 0.1365, 0.1398, 0.7097], ["H", "2i", 0.1774, 0.6201, 0.8754], ["H", "2i", 0.2236, 0.8036, 0.5139], ["H", "2i", 0.2551, 0.9317, 0.2964], ["H", "2i", 0.2672, 0.6126, 0.6466], ["H", "2i", 0.28, 0.12, 0.3625], ["H", "2i", 0.3693, 0.1408, 0.628], ["H", "2i", 0.3769, 0.1649, 0.8685], ["H", "2i", 0.4543, 0.8879, 0.8882], ["S", "2i", 0.3482, 0.531, 0.2122], ["O", "2i", 0.0313, 0.7295, 0.902], ["O", "2i", 0.156, 0.6969, 0.5791], ["O", "2i", 0.1758, 0.7679, 0.1776], ["O", "2i", 0.2011, 0.1771, 0.6206], ["O", "2i", 0.291, 0.4207, 0.3492], ["O", "2i", 0.324, 0.0278, 0.8981], ["O", "2i", 0.3308, 0.9526, 0.366], ["O", "2i", 0.3443, 0.3864, 0.1211], ["O", "2i", 0.4169, 0.4434, 0.7952]], "relaxed_in": "r²SCAN+U+rVV10 (U = 1.7 eV on Mn)", "starting_structure": "a measured one from the Crystallography Open Database"}, "ground_state": {"method": "r²SCAN+U+rVV10", "program": "dft", "energy_above_hull_meV_per_atom": 0, "magnetic_order": "ferromagnetic", "kind_of_order_is_decided_in_this_method": false}, "notes_on_the_results": {"notes": ["By Löwdin's projections, Mn1's d orbitals hold 5.19 electrons, and dxy + dx²−y² − (dxz + dyz)/2 − dz² is +0.01, with z along the axis of Vzz; Mn2's d orbitals hold 5.19 electrons, and dxy + dx²−y² − (dxz + dyz)/2 − dz² is +0.02, with z along the axis of Vzz. These counts move charge from anions to cations, so they compare only between sites with like neighbours, and to about 0.03 electron. A positive imbalance makes Vzz more positive, but uneven p orbitals, which aren't counted, often outweigh it.", "Where the asymmetry is near 1, Vzz's sign and axis say little.", "The remaining notes are on the crystal's structure and ground state.", "The magnetic order is undecided, since the lowest states are too close to rank with confidence.", "The gap depends on the order: in r²SCAN+U+rVV10 and on the same k-points, another state, with opposed spins and no net moment, has a gap that is 0.18 eV wider."]}, "run_times": {"this_property": ["r²SCAN+U+rVV10 single point with electric field gradients (42 atoms, 108 k-points, spin-polarised): 52 s on 16 vCPUs (AMD EPYC).", "r²SCAN+U+rVV10 single point (42 atoms, 108 k-points, spin-polarised): 65 s on 16 vCPUs (AMD EPYC).", "Together these used 31 vCPU-minutes."]}}